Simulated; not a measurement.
{"formula": "Zr2TiSn", "space_group": "P4/mmm", "property": "magnetocrystalline anisotropy and orbital moments", "method": {"name": "r²SCAN with spin–orbit coupling, in the projected form, by second variation, summed by tetrahedra", "program": "dft", "known_error": "On 20 ferromagnetic metals in our tests, given their measured structures and orders, it had the measured easy direction for 16 and the anisotropy constant within a factor of two for 10, but another order can reverse its sign. r²SCAN has no unique form for spins that can tilt. On 60 random magnets with small cells, in the DFT code but with smearing, older PAW data and coarser k-meshes, the spin–orbit part in its multicollinear form, which we trust less, differed from the projected form's by a median of 21%, and had the other sign for 6. In the projected form, second variation came within 10% of self-consistent runs for 56 of the 58 of those that had both."}, "notes": ["The anisotropy is for 0 K, and includes the dipolar energy. We haven't tested the orbital moments against measurements.", "The remaining notes are on the crystal's structure and ground state.", "r²SCAN can give a metal moments that are too large, or that the real one lacks, and can choose the wrong order."], "structure": {"cell": {"a": 4.505, "c": 4.197}, "sites": [["Zr", "2e", 0, 0.5, 0.5], ["Ti", "1a", 0, 0, 0], ["Sn", "1c", 0.5, 0.5, 0]], "relaxed_in": "r²SCAN", "starting_structure": "a calculated one from the Alexandria database"}, "values": {"anisotropy_constant_MJ_per_m3": -0.093, "anisotropy_energy_meV_per_magnetic_atom": -0.05, "easy_plane_at_right_angles_to": "c", "direction_is_clear_of_the_k_point_error": true, "orbital_moments_μB": {"spins along c": {"Ti": -0.027}, "spins along a": {"Ti": -0.032}}}, "ground_state": {"method": "r²SCAN", "program": "dft", "energy_above_hull_meV_per_atom": 68, "magnetic_order": "antiferromagnetic"}, "notes_on_the_results": {"notes": ["In the calculated order, spins are opposed in all of the Ti–Ti pairs at 4.20 Å and in all at 4.50 Å. The real crystal's pattern can be another.", "Spin–orbit coupling is added to the collinear state by second variation. In r²SCAN the spin moments within atomic spheres are Ti ±1.47 μB.", "The spins lie in the plane at right angles to c. Along c they cost 0.050 meV per magnetic atom more, so K = −0.093 MJ/m³, to within about 0.004 from the k-points and how they are summed.", "In meV per magnetic atom, the energy along a less that along c is made of −0.053 from spin–orbit coupling in second variation with smearing, +0.004 from removing the smearing and −0.001 from the dipolar fields between the atoms (without a sample's shape). Half the change in each element's spin–orbit energy is Zr −0.027, Ti −0.002, Sn −0.024. That splits what two elements cause together equally between them, and would add up to the first part if second order were exact.", "Orbital moments are means over a site's atoms, projected on orthogonalised (Löwdin) atomic orbitals, in second variation, and positive where parallel to the atom's spin.", "The dipolar part is summed over the spin density of the run without spin–orbit coupling. It leaves out each atom's field on itself, taking an atom to be all the points that lie nearest to it.", "In its projected form, r²SCAN sees the spin density only along the direction that is being tested, so a tilt of the spins away from that direction has no exchange field.", "The finest k-mesh has 1,728 points. The directions' energies are summed on it by tetrahedra, which have no smearing but converge more slowly with the k-mesh. The density, the spin and orbital moments and the elements' shares have a Gaussian smearing of 0.1 eV. The PAW data and the cutoff, of 396 eV, are the defaults of the DFT code."]}, "run_times": {"this_property": ["r²SCAN single point (8 atoms, 6×6×6 k-mesh, spin-polarised): 18 s on 4 vCPUs (Intel Xeon).", "NumPy and SciPy, dipolar sum over the spin density: 4 s on 4 vCPUs (Intel Xeon).", "r²SCAN single point with force-theorem magnetic anisotropy, continued from the converged state (8 atoms, 6×6×6 k-mesh, 12×12×12 k-mesh for the non-self-consistent bands, spin-polarised): 1.9 min on 4 vCPUs (Intel Xeon).", "Together these used 8.9 vCPU-minutes."]}}